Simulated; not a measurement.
{"formula": "Ba3GeO4", "space_group": "Pmn2_1", "property": "Seebeck coefficient against doping and temperature", "of": {"carriers": "holes"}, "method": {"name": "Boltzmann equation at a constant relaxation time, on HSE06's bands with spin–orbit coupling, as our own script fitted them to its levels and r²SCAN's", "program": "The DFT code and BoltzTraP2 26.3.1", "known_error": "In our only tests with gaps over 1 eV in r²SCAN, on three oxides and TiCoSb, whose gaps reach 2.2 eV, it fell short of all 14 measured coefficients, typically by a third. Our checks add no k-points between the lines that a note describes, so a value can occasionally be off by several times what they show, above all where many bands cross near an edge, as in a supercell."}, "notes": ["Each mass is that of one parabolic band with as many holes and the same conductivity or Seebeck coefficient.", "The values without an axis are for grains of all orientations side by side.", "While one sign of carrier conducts, the coefficient depends on how the relaxation time changes with energy, and not on its length. The second set of values has scattering in proportion to the density of states, which in doped crystals missed measurements by more, nearly always falling short, and sometimes had the wrong sign.", "Doping only moves the Fermi level in the static crystal's bands, which is crude at 10²¹ per cm³. Phonon drag and polarons are left out, and whether the crystal can be so doped or so heated isn't calculated.", "The remaining notes are on the crystal's structure and ground state.", "The gap in r²SCAN is typically 20 to 30% too narrow, by our tests."], "caution": "Some of these results are doubtful; see the notes after them.", "values": {"net_doping_per_cm3": [1e+18, 1e+19, 1e+20, 1e+21], "seebeck_coefficient_microvolt_per_K": {"300 K": [552, 355, 172, 58], "600 K": [656, 458, 266, 114], "900 K": [720, 522, 327, 154]}, "seebeck_coefficient_with_scattering_by_density_of_states_microvolt_per_K": {"300 K": [497, 301, 120, 11], "600 K": [587, 389, 197, 50], "900 K": [645, 447, 253, 90]}, "seebeck_coefficient_by_axis_microvolt_per_K": {"a": {"300 K": [552, 356, 173, 60], "600 K": [660, 462, 270, 120], "900 K": [728, 530, 335, 164]}, "b": {"300 K": [551, 354, 170, 55], "600 K": [651, 453, 261, 105], "900 K": [710, 512, 317, 141]}, "c": {"300 K": [550, 353, 170, 56], "600 K": [650, 453, 260, 105], "900 K": [709, 511, 316, 140]}}, "conductivity_over_relaxation_time_1e18_per_ohm_m_s": {"300 K": [0.029, 0.29, 2.7, 22], "600 K": [0.025, 0.25, 2.4, 20], "900 K": [0.022, 0.22, 2.1, 19]}, "conductivity_over_relaxation_time_by_axis_1e18_per_ohm_m_s": {"a": {"300 K": [0.046, 0.46, 4.4, 36], "600 K": [0.041, 0.4, 4.0, 34], "900 K": [0.037, 0.36, 3.6, 33]}, "b": {"300 K": [0.02, 0.2, 1.9, 15], "600 K": [0.017, 0.17, 1.7, 13], "900 K": [0.015, 0.15, 1.4, 12]}, "c": {"300 K": [0.02, 0.2, 1.9, 15], "600 K": [0.017, 0.17, 1.7, 13], "900 K": [0.014, 0.14, 1.4, 12]}}, "fermi_level_below_the_valence_band_top_eV": {"300 K": [-0.1, -0.04, 0.03, 0.19], "600 K": [-0.26, -0.14, -0.02, 0.17], "900 K": [-0.45, -0.27, -0.09, 0.14]}, "conductivity_mass_in_electron_masses": {"300 K": [0.98, 0.99, 1.0, 1.3], "600 K": [1.1, 1.1, 1.2, 1.4], "900 K": [1.3, 1.3, 1.3, 1.5]}, "seebeck_mass_in_electron_masses": {"300 K": [1.6, 1.6, 1.6, 2.0], "600 K": [1.8, 1.8, 1.8, 2.1], "900 K": [1.9, 1.9, 1.9, 2.1]}, "highest_power_factor_over_relaxation_time_1e10_W_per_m_K2_s": {"300 K": 8.6, "600 K": 26, "900 K": 45}, "doping_at_that_power_factor_per_cm3": {"300 K": 2e+20, "600 K": 1e+21, "900 K": 1e+21}, "seebeck_coefficient_at_that_power_factor_microvolt_per_K": {"300 K": 121, "600 K": 114, "900 K": 154}, "gap_of_these_bands_eV": 3.58}, "structure": {"cell": {"a": 11.171, "b": 5.403, "c": 5.411}, "sites": [["Ba", "2a", 0, 0.2522, 0], ["Ba", "4b", 0.2497, 0.2504, 0.5035], ["Ge", "2a", 0, 0.7278, 0.5251], ["O", "2a", 0, 0.3963, 0.4919], ["O", "2a", 0, 0.7602, 0.8564], ["O", "4b", 0.2301, 0.2546, 0.0121]], "relaxed_in": "r²SCAN", "starting_structure": "a calculated one from the Alexandria database"}, "ground_state": {"method": "r²SCAN", "program": "dft", "energy_above_hull_meV_per_atom": 127, "magnetic_order": "none"}, "notes_on_the_results": {"notes": ["The bands are r²SCAN's, corrected by a fit to HSE06's own levels at 50 k-points. Near the edges the fit misses a point that is left out of it by about 4 meV, on average.", "The bands have a gap of 3.58 eV, against a gap of 2.86 eV in r²SCAN with spin–orbit coupling.", "Within 0.3 eV of their top, the valence bands have maxima at the zone-boundary point k = (0.5, 0.5, 0.5) (one valley, shared by 2 bands). Here k is in the reciprocal axes of the conventional cell. Valleys with a barrier of under 15 meV between them count as one. Where two bands cross, the interpolation can make the crossing look like a valley.", "The sums count the calculated bands' states within 1.2 eV of the band edges, with BoltzTraP2's limit on the Fermi function's argument (fd._FD_XMAX) set to 60. For the second set, our script finds the mean squared velocity at each energy in bins of 0.005 meV, on up to eight randomly shifted k-meshes.", "BoltzTraP2 interpolated the bands from 449 k-points that symmetry leaves distinct, and misses further points near the edges by about 1 meV. The crystal's lattice planes lie up to 11.2 Å apart, so each k-point near a band edge was put on a line of 12 across the zone, at right angles to those planes. As a check, the sums were repeated with lines of half as many, and with a Fourier series that is smoother from one line to the next, each time with other random shifts. That changes the given tables of Seebeck coefficients and conductivities by 1% or less, with a coefficient's size taken as at least 86 μV/K and at most 500.", "The highest power factor is sought among the dopings of 10¹⁷ to 10²¹ per cm³ that give the coefficient the carriers' own sign, and leave the Fermi level within 0.5 eV of the gap. At 600 and 900 K it is still rising at one of those limits."]}, "run_times": {"this_property": ["r²SCAN+SOC single point with band energies, 6 runs (16 atoms, 36 k-points): from 15 s (bands at 4 k-points) to 62 s (bands at 81 k-points) on 16 vCPUs (AMD EPYC), summing to 3.6 min.", "Gaussian-process model of a hybrid's correction to the bands, 4 runs: 1 to 3 s each on 4 vCPUs (AMD EPYC), summing to 7 s.", "HSE06+SOC single point with band energies, 4 runs (16 atoms, 18 k-points, light settings): from 86 s (bands at 9 k-points) to 2.1 min (bands at 12 k-points) on 32 vCPUs (AMD EPYC), summing to 7.1 min.", "r²SCAN+SOC single point with band energies, 3 runs (16 atoms, 36 k-points): from 2.8 min (bands at 98 k-points) to 6.9 min (bands at 99 k-points) on 16 vCPUs (Intel Xeon), summing to 12 min.", "BoltzTraP2, band interpolation and Boltzmann transport, 3 runs (16 atoms, 36 bands): from 32 s to 40 s (both of those: 449 irreducible k-points) on 4 vCPUs, summing to 1.8 min.", "BoltzTraP2, band interpolation and search for valleys (16 atoms, 36 bands, 160 irreducible k-points): 3 s on 4 vCPUs (AMD EPYC).", "Together these used 8.2 vCPU-hours."]}}